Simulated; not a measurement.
{"formula": "Li3Zn2SbO6", "space_group": "C2/m", "property": "point defect", "of": {"defect": "Al on Zn's site"}, "method": {"name": "DD-RSH-CAM supercell at one k-point, with the atoms held where r²SCAN left them after a search in PBEsol, and corrected for its size", "program": "VASP 6.6.1, with our DFT code for the band gap and the permittivities, and pydefect 0.10.1 for the correction", "known_error": "Seventeen donors' levels were 0.19 eV from measured ones on average, but the six deeper than 0.1 eV were 0.4 off and the worst 1.7."}, "notes": ["Charges from +1 to −1 were calculated, in a supercell of 96 atoms whose images lie 10.4 Å apart. There, at one mean-value k-point, away from Γ, VASP relaxed eleven defect structures with PBEsol, and then, with r²SCAN, the best at each charge that the defect held. A relaxation stops, often at its first step in the second functional, once it is predicted to gain under 4 meV more in the first or 8 meV in the second, and that gain is counted. One that runs out of steps may have up to 50 meV left. The size correction (after Kumagai and Oba) uses a static permittivity of 14 to 25 by axis.", "VASP then ran DD-RSH-CAM on four of the defect's structures and on the perfect cell, with the atoms held. Those are the states that were stable in r²SCAN or might become so, and the hybrid hasn't tested any other charge. The valence-band top is the perfect cell's highest level, moved by r²SCAN's step from its k-point to the true top, and the gap of 6.4 eV is DD-RSH-CAM's by our DFT code. These values leave out spin–orbit coupling, which hardly changes the ground state's gap. DD-RSH-CAM's share of exact exchange falls from 100% at short range to 28% at long range, which is the inverse of the crystal's electronic permittivity, and is half way between at 0.3 Å.", "Only the nearest neighbours are listed, so longer bonds may be left out.", "In our tests on nine oxides of Zn, Cd or main-group metals, DD-RSH-CAM's gap was always wider than the measured one, by 0.7 eV on average. So this gap may be too wide, and levels may lie nearer one edge or both than is given.", "The remaining notes are on the crystal's structure and ground state.", "The gap in r²SCAN is typically 20 to 30% too narrow, by our tests."], "caution": "Some of these results are doubtful; see the notes after them.", "values": {"host_band_gap_eV": 6.36, "stable_charges": null, "transition_levels": [{"charges": "+1/-1", "above_valence_band_eV": null, "below_conduction_band_eV": null}]}, "structure": {"cell": {"a": 5.246, "b": 9.035, "c": 5.181, "beta": 110.21}, "sites": [["Li", "2a", 0, 0, 0], ["Li", "4g", 0, 0.329, 0], ["Zn", "4h", 0, 0.1664, 0.5], ["Sb", "2d", 0, 0.5, 0.5], ["O", "4i", 0.263, 0, 0.7284], ["O", "8j", 0.235, 0.3425, 0.7356]], "relaxed_in": "r²SCAN", "starting_structure": "a calculated one from the Materials Project"}, "ground_state": {"method": "r²SCAN", "program": "our DFT code", "energy_above_hull_meV_per_atom": 13, "magnetic_order": "none"}, "notes_on_the_results": {"notes": ["As the Fermi level rises through the gap, the defect's charge seems to go from +1 to −1. (+1/−1) isn't settled: at a charge of 0, the study in r²SCAN, with self-interaction taken out, traps its electron, and the hybrid binds it less than that study does, and by under 0.6 eV if at all, on a structure from that study. Whatever that state's energy, the charges +1 and −1 cross 6.04 eV above the valence-band top and 0.32 eV below the conduction-band bottom, so the donor level is at least that deep. The charge of −1 may not be stable at all, since the state at a charge of 0 may lie lower.", "Counting from the valence-band top, the study from r²SCAN's energies, in HSE06's gap of 4.5 eV, has (+1/0) at 3.96 eV. That puts (+1/0) 0.59 eV below HSE06's conduction-band bottom. That study's energy at a charge of 0 isn't plain r²SCAN's, whose self-interaction tends to spread a carrier. The trapped electron's energy is taken from its orbital, as calculated in the same structure without that carrier. Not all of that study's levels are settled.", "At a charge of +1, it has 6 O at 1.93 to 1.96 Å, where Zn had 6 O at 2.11 to 2.14 Å. At a charge of −1, it has 6 O at 1.88 to 1.98 Å, where Zn had 6 O at 2.11 to 2.14 Å.", "With self-interaction taken out, the study in r²SCAN traps an electron 0.59 eV from the conduction-band bottom, at a charge of 0. Methods can differ by half an eV or more on such a carrier, even on one structure.", "These further numbers aren't settled. A state at a charge of 0 isn't counted, since a carrier is bound less than in r²SCAN with its self-interaction taken out. If it is counted, then by DD-RSH-CAM's own states, at +1, 0 and −1, (+1/0) lies 0.06 eV inside the conduction band.", "No starting structure put a second electron into the first one's distortion, so a state with two may lie lower than any here, which would deepen its level or add one."]}, "run_times": {"this_property": ["Our DFT code, r²SCAN DFPT permittivity and Born charges with their ground state (12 atoms, 100 k-points, further k-points of its own for the field's response): 10 s on 16 vCPUs (AMD EPYC).", "Our DFT code, RPA@r²SCAN dielectric matrix at one q-point with its ground state (12 atoms, 5 k-points, 1,034 empty bands, 150 eV screening cutoff): 13 s on 16 vCPUs (AMD EPYC).", "Our DFT code, DD-RSH-CAM single point (12 atoms, 40 k-points): 19 s on 16 vCPUs (AMD EPYC).", "Our DFT code, DD-RSH-CAM's screened stand-in single point with band energies (12 atoms, 40 k-points, bands at 2 k-points): 39 s on 16 vCPUs (AMD EPYC).", "Our DFT code, r²SCAN single point (12 atoms, 100 k-points): 9 s on 4 vCPUs (AMD EPYC).", "Our DFT code, HSE06 single point with band energies (12 atoms, 40 k-points, bands at 2 k-points): 23 s on 16 vCPUs (AMD EPYC).", "Our DFT code, r²SCAN single point with band energies (12 atoms, 180 k-points, bands at 4 k-points): 12 s on 4 vCPUs (AMD EPYC).", "Our DFT code, r²SCAN DFPT Γ-point phonons, permittivity and Born charges with their ground state (12 atoms, 100 k-points, further k-points of its own for the field's response): 21 s on 16 vCPUs (AMD EPYC).", "pydefect, finite-size charge corrections, 16 runs: 2 to 4 s each on 4 vCPUs, summing to 40 s.", "Its runs, timed or not, include those on the perfect crystal, and the semilocal search for the defect's structures."]}}